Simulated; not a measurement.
{"formula": "AlSe2", "space_group": "C2/m", "property": "electric field gradients and quadrupole couplings", "method": {"name": "r²SCAN+rVV10", "program": "dft", "known_error": "In our tests on 74 crystals, 83 quadrupole couplings of various elements lay typically 10% from the measured ones, and within 25% four times in five, though small ones can be far off."}, "notes": ["The gradients are for atoms at rest. Vzz is the tensor's principal value of largest size. A coupling is the size of eQVzz/h, for the isotope's tabulated quadrupole moment Q (Stone, IAEA, INDC(NDS)-0833, 2021). A site's number counts its element's sites in the structure's order.", "The remaining notes are on the crystal's structure and ground state.", "The gap in r²SCAN+rVV10 is typically 20 to 30% too narrow, by our tests."], "structure": {"cell": {"a": 14.342, "b": 3.58, "c": 5.741, "beta": 100.56}, "sites": [["Al", "4i", 0.1574, 0, 0.5071], ["Se", "4i", 0.3094, 0, 0.7738], ["Se", "4i", 0.4395, 0, 0.321]], "relaxed_in": "r²SCAN+rVV10", "starting_structure": "a calculated one from the Alexandria database"}, "values": {"sites": {"Al": {"Vzz_1e21_V_per_m2": 1.09, "asymmetry": 0.1, "Vzz_axis": "towards a neighbouring Se", "isotope": "27Al", "quadrupole_coupling_size_MHz": 3.87, "highest_NQR_line_MHz": 1.16}, "Se1": {"Vzz_1e21_V_per_m2": -6.56, "asymmetry": 0.42}, "Se2": {"Vzz_1e21_V_per_m2": 50.4, "asymmetry": 0.22}}}, "ground_state": {"method": "r²SCAN+rVV10", "program": "dft", "energy_above_hull_meV_per_atom": 105, "magnetic_order": "none"}, "notes_on_the_results": {"notes": ["By Löwdin's projections, Al's p orbital along the axis of Vzz holds 0.50 electrons, and the two across it 0.59 each on average. These counts move charge from anions to cations, so they compare only between sites with like neighbours, and to about 0.03 electron. In our tests an imbalance of under 0.2 electron followed the gradient poorly."]}, "run_times": {"this_property": ["r²SCAN+rVV10 single point with electric field gradients (6 atoms, 288 k-points): 12 s on 4 vCPUs (AMD EPYC).", "r²SCAN+rVV10 single point (6 atoms, 288 k-points): 19 s on 4 vCPUs (AMD EPYC).", "Together these used 2.1 vCPU-minutes."]}}